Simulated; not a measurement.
{"step": "TiI4* → TiI3* + I*", "covered_by": "N(CH3)2*, 5 in the cell, or 3.7 a nm²", "face": "C54-TiSi₂(111)", "about": "Part of a network of reactions for the thermal atomic layer deposition of TiSi2 on itself. The slab was cut from the crystal at rev-vdW-DF2's lattice (a = 4.805, b = 8.267, c = 8.541 Å), and is 6.9 Å thick, with its lowest 42% of atoms held and Si outermost. In rev-vdW-DF2 it had the lowest surface energy of 26 endings of 9 low-index faces that aren't polar, each in its smallest cell, at chemical potentials midway between those of the film's equilibria with its two neighbouring solids. In rev-vdW-DF2's tests of this slab with Cl, CO and an adatom, a finer k-mesh than the energies' moved an energy of adsorption by up to 0.01 eV (1.1%), a wider cell (where the site was the same) by 0.006 eV (0.5%), and more held layers by 0.04 eV (3.5%), where the percentages are of those energies' mean size. The film is taken to be this form of the crystal, though it may grow in another, or be amorphous.", "method": "Plane-wave PAW DFT in our DFT code. rev-vdW-DF2 made the structures and vibrations, from starts that learned potentials proposed, and r²SCAN+rVV10, optB88-vdW and RPBE are single points on those structures. optB88-vdW is close kin to rev-vdW-DF2, so their agreement shows little. RPBE has no dispersion, so it binds large fragments too weakly, to the slab and to each other. A star marks what is adsorbed. Energies are electronic, with no zero-point energy unless they say so. PET-MAD ran with D3 dispersion. The slab is Ti24Si48, with its lowest 30 atoms held, in a cell of 1.36 nm² by 25 Å, with a dipole correction. Its k-mesh is 2×2 shifted for structures and 3×3 for energies, which are extrapolated from a Gaussian smearing of 0.2 eV. Each energy had a search for lower electronic states. rev-vdW-DF2's also tested for a magnet, and the other methods have spin only where it found one. In a bond or a structure the slab's atoms are marked (s) and the layer's (l), and z is from the slab's highest atom under the layer alone. Atoms count as bonded within 1.22 times the sum of their covalent radii plus 0.1 Å, and hollows of different stacking aren't told apart. Wavenumbers are with the slab held still, so by the reduced mass the stretch of a bond to one of its atoms is too low, by up to about half where that atom is much the lighter. The layer is held still too, so the stretch of a heavy atom's bond to one of its light atoms can be several times too low. The layer's copies are spectators, and whatever the equation names is added to them. Every structure has that same count, which stay whole on the slab but are arranged anew, and its energy is taken against the layer alone, as its own search arranged it, which needn't be the lowest way. What is added can squeeze the spectators into the rest of a small cell, which can cost more than on a wide face at this coverage. Only a metal atom that is added, bare or in a complex, may bond to spectators, and not if one of its ligands is their like. Any other bond to one counts as another species, and so as another step. Whether such a layer would form, or last at a process's temperature, isn't tested here. Each reactant and product is at its lowest found, in a cell of its own with the whole layer. But TiI4* was sought by landing the free molecule, so a lower form may lie behind a barrier. A path may pass through such a form, and the values still count from the given one.", "the_layer_alone_in_rev-vdW-DF2": {"copies_by_their_bonds": {"N to 1 Si and 1 Ti": 3, "N to 1 Si": 2}}, "search": "The learned potential PET-MAD began 18 scans and 40 guesses with the bonds half made, tried tops in 64 further arrangements of the spectators, and refined the lowest. DFT tried 3 of its lowest paths, and a lower one may exist. Moves between sites, of the spectators too, are taken to be faster than the step.", "known_errors": ["Against 15 barriers of small molecules on Ru, Rh, Ir and NiAl, derived from measurements (three are those of functionals that match molecular beams, one of them RPBE), the mean absolute error was 0.41 eV (46% of the mean size) in rev-vdW-DF2, 0.50 (55%) in r²SCAN+rVV10, 0.35 (39%) in optB88-vdW and 0.16 (18%) in RPBE. On average rev-vdW-DF2 put the 7 from the gas 0.56 eV (77%) too low, the 5 splittings on the surface 0.29 eV (31%) too low and the 3 recombinations 0.28 eV (22%) too high. In rev-vdW-DF2, 29 differences between them of over 0.2 eV (0.87 on average) were 58% off, and 86% had the right sign. So rev-vdW-DF2 missed our pass mark (0.2 eV and 25%, with differences under 50% off and 85% right in sign). RPBE met it. Trends between faces are barely tested. No measured case had a halogen, a precursor or a large ligand, or was on Mo or a silicide.", "In all 26 whole reactions that were checked against tabulated enthalpies (of metal halides, carbonyls and RuO₄), all four methods put the way from the gaseous precursor to the film too far uphill, by a mean 1.6 to 1.9 eV a molecule (47% to 57% of the mean size). Their spread doesn't show this error, and how it's shared among the steps is unknown.", "That check is of clean faces. Among spectators only two values were checked, water's binding among O on Ru and CO's barrier to burning among O on Rh (with 0.44 of a layer, against the measured 0.5), and the mean absolute error was 0.18 eV (20% of the mean size) in rev-vdW-DF2, 0.33 (37%) in r²SCAN+rVV10, 0.18 (21%) in optB88-vdW and 0.27 (30%) in RPBE. These are too few for a pass.", "A lower arrangement may exist. A fragment that is no step's reactant has seldom had such a start.", "Of 161 random states and tops on covered faces, a search twice as long from another seed found one lower by over 0.1 eV for 29 (18%), by 1.12 eV at most, and only a higher one for 25. It found one for 1 of the 2 that had none.", "In 14 random cases with no spin in the narrower cells, VASP's r²SCAN+rVV10 gave the saddles' heights over their two ends within 0.008 eV of this program's on average (1.0% of their mean size), and 0.04 eV at worst."], "outcome": "The top is a saddle that was converged on DFT's forces, with a negative curvature along its mode. DFT relaxations from its two sides gave the structures before and after it. Those could stop at 0.05 eV/Å, so either may be a shelf and no true minimum.", "top_above_the_reactants_eV": {"covered": {"rev-vdW-DF2": 1.31, "r²SCAN+rVV10": 1.52, "optB88-vdW": 1.46, "RPBE": 3.41, "range": "2.10 eV, 109% of their mean size (0.21 eV without RPBE)"}, "clean": {"rev-vdW-DF2": 0.03, "r²SCAN+rVV10": 0.07, "optB88-vdW": 0.02, "RPBE": 0.08}}, "top_above_the_free_molecule_eV": {"covered": {"rev-vdW-DF2": 0.52, "r²SCAN+rVV10": 0.6, "optB88-vdW": 0.45, "RPBE": 3.47, "range": "3.02 eV, 240% of their mean size (0.15 eV without RPBE)", "signs": "agree"}, "clean": {"rev-vdW-DF2": -1.47, "r²SCAN+rVV10": -1.37, "optB88-vdW": -1.42, "RPBE": 0.22}}, "rise_of_the_top_from_the_clean_face_eV": {"rev-vdW-DF2": 1.99, "r²SCAN+rVV10": 1.96, "optB88-vdW": 1.87, "RPBE": 3.25, "range": "1.38 eV, 61% of their mean size (0.12 eV without RPBE)", "signs": "agree"}, "rates": {"about": "By transition-state theory, at kT/h over the highest in free energy of the top and the two sides, with no tunnelling, diffusion or count of equivalent paths. Where two fragments meet, a constant is per site, and is to be multiplied by both coverages. The adsorbate's atoms vibrate harmonically on a rigid slab, with imaginary modes and those under 50 cm⁻¹ raised to that, which understates the entropy of what is loosely bound. They leave out the layer's own vibrations and the entropy of its arrangements. The products apart have no energy here, so no rise to them is counted.", "°C": [200, 300, 400], "forward": {"rev-vdW-DF2_zero_point_change_to_the_top_eV": -0.01, "rev-vdW-DF2_prefactor_over_the_top_at_300_°C_per_s": "2.8e+11", "log10_rate_constant_per_s": {"rev-vdW-DF2": [-2.4, 0.1, 1.8], "r²SCAN+rVV10": [-4.7, -1.8, 0.2], "optB88-vdW": [-4.0, -1.3, 0.6], "RPBE": [-24.8, -18.4, -14.0], "range": [22.4, 18.5, 15.8], "range_without_RPBE": [2.3, 1.9, 1.6]}}, "from_the_gas": {"about": "Of an ideal gas that is trapped at every collision, and then either leaves or takes this step, on 15 sites a nm². It assumes a free way to where the path begins, which may be a ready hole in the layer, so the real chance may be orders of magnitude lower.", "collisions_per_site_and_s_at_10_Pa": [3400.0, 3100.0, 2900.0], "log10_chance_per_collision_if_the_way_in_is_free": {"rev-vdW-DF2": [-11.7, -10.5, -9.7], "r²SCAN+rVV10": [-12.5, -11.2, -10.3], "optB88-vdW": [-10.9, -9.9, -9.1], "RPBE": [-43.1, -36.5, -31.8], "range": [32.2, 26.6, 22.7], "range_without_RPBE": [1.6, 1.3, 1.2]}}}, "in_rev-vdW-DF2": {"apart": {"TiI4*": "it lies clear of the slab", "I*": "I to 1 Si and 1 Ti"}, "along_the_path": {"before": {"eV_against_the_top_on_the_structures_mesh": -0.34, "parting_Ti1–I4_Å": 2.73, "bonded": "Ti to 2 Si; I to 1 Si and 1 Ti (×2); I to 1 Ti"}, "top": {"eV_against_the_top_on_the_structures_mesh": 0.0, "parting_Ti1–I4_Å": 3.56, "bonded": "Ti to 3 Si and 1 Ti; I to 1 Si and 1 Ti (×2); I to 1 Ti"}, "after": {"eV_against_the_top_on_the_structures_mesh": -0.02, "parting_Ti1–I4_Å": 3.97, "bonded": "Ti to 4 Si and 2 Ti; I to 1 Si and 1 Ti (×3)"}}, "at_the_top": {"bonds_to_the_slab_Å": {"Ti1–Si(s)": [2.56, 2.69, 3.02], "Ti1–Ti(s)": [3.08], "I3–Si(s)": [2.77], "I3–Ti(s)": [2.96], "I4–Si(s)": [2.74], "I4–Ti(s)": [3.04], "I5–Ti(s)": [2.94]}, "own_bonds_Å": {"Ti1–I2": 2.95, "Ti1–I3": 2.86, "Ti1–I5": 2.88}, "bader_charge_e": -0.54, "bader_charges_e": {"Ti1": 1.25, "I2": -0.55, "I3": -0.4, "I4": -0.4, "I5": -0.44}, "work_function_eV": {"the_layer_alone": 3.29, "with_it": 4.3}, "wavenumbers_cm-1": "25i 37 43 63 66 69 71 85 87 106 109 114 118 187 222", "to_the_nearest_spectators_Å": ["Ti1–H(l) 2.90", "I4–H(l) 2.93", "I3–H(l) 3.04"], "structure_Å": "Ti1 0.00 0.00 0.90; I2 -0.05 -0.11 3.84; I3 -2.71 0.43 1.70; I4 0.24 -3.44 1.77; I5 2.75 -0.11 1.74; Ti(s) -0.22 0.71 -2.10; Si(s) -1.16 -1.60 -0.93; Si(s) 1.11 -1.94 -0.35; Si(s) -1.81 2.09 -0.32; Ti(s) -3.17 -0.06 -1.17; Ti(s) -0.17 -4.03 -1.18; Ti(s) 2.75 -0.16 -1.21; H(l) 0.69 2.69 1.72; H(l) 3.04 -3.42 0.89; H(l) -5.58 1.29 1.17"}}, "notes": ["TiI4* is bound differently on the clean face (Ti to 2 Si; I to 1 Si and 1 Ti (×2); I to 1 Si), so the two faces' values are of unlike states.", "On the clean face, the saddle's mode hardly changes the reacting Ti–I distance, so it's mainly another motion, such as a turn, a slide or an approach to the slab."], "doubts": ["Some of these results are doubtful; see the notes after them."], "notes_on_the_results": {"doubts": ["In rev-vdW-DF2 2 of 5 starts of TiI4* on the clean face didn't stay as they were. The lowest of those became TiI3* + I*, 0.71 eV below the given state, which may be short-lived.", "The top, with the layer, moves an atom of the slab by about 1.27 Å, so it doesn't simply lie on the face as that was cut."]}, "run_times": ["a search for a fragment's layers with the learned potential PET-MAD (180 atoms): 5,243 s on 16 vCPUs (AMD EPYC).", "anneals by molecular dynamics, and relaxations with a learned potential, and not DFT (117 atoms): 127 s on one shared H100.", "relaxations with a learned potential, and not DFT (117 atoms): 2 s on one shared H100.", "rev-vdW-DF2 relaxation of a slab in our DFT code, 5 runs (117 atoms): 136 to 432 s each on 16 vCPUs (AMD EPYC).", "rev-vdW-DF2 single point on a slab in our DFT code, with a search for lower electronic states, 3 runs (117 to 122 atoms): 78 to 316 s each on 16 vCPUs (AMD EPYC, Intel Xeon).", "a search for a fragment's poses with the learned potential PET-MAD (77 atoms): 637 s on 16 vCPUs (AMD EPYC).", "a search for a step's saddles with the learned potential PET-MAD, 2 runs (77 to 122 atoms): 892 to 3,910 s each on 16 vCPUs (AMD EPYC, Intel Xeon).", "a search for a fragment's poses among spectators with the learned potential PET-MAD (122 atoms): 1,924 s on 16 vCPUs (Intel Xeon).", "rev-vdW-DF2 search for a saddle and its ends in our DFT code, with the learned potential PET-MAD choosing the steps (122 atoms): 1,795 s on 16 vCPUs (Intel Xeon).", "r²SCAN+rVV10 single point on a slab in our DFT code, with a search for lower electronic states, 2 runs (117 to 122 atoms): 135 to 179 s each on 16 vCPUs (AMD EPYC).", "optB88-vdW single point on a slab in our DFT code, with a search for lower electronic states, 2 runs (117 to 122 atoms): 62 to 63 s each on 16 vCPUs (AMD EPYC).", "RPBE single point on a slab in our DFT code, with a search for lower electronic states, 2 runs (117 to 122 atoms): 45 to 56 s each on 16 vCPUs (AMD EPYC, Intel Xeon).", "rev-vdW-DF2 force constants of an adsorbate by finite differences in our DFT code (122 atoms): 1,425 s on 16 vCPUs (Intel Xeon)."]}